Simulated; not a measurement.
{"formula": "EuInGe2O7", "space_group": "C2", "property": "magnetic ordering temperature, exchange couplings and magnons", "method": {"name": "r²SCAN+U (U = 5.4 eV on Eu) linear response, with a classical Monte Carlo", "program": "The DFT code and UppASD 6.0.2", "known_error": "Our tests had too few crystals with such spins to give its error."}, "notes": ["These values belong to the calculated collinear order, which may well not be the real one, and another order would have others.", "The spins are turned slightly, with all the electrons free to relax, and the energy is mapped on E = −Σ J e·e over pairs of unit vectors, so a positive J favours parallel spins.", "The response is on a k-mesh of 150 points, with 122 empty bands and a smearing of 0.05 eV.", "The Curie–Weiss temperature is much rougher than an ordering temperature, and can have the wrong sign where couplings compete.", "With the same couplings, quantum spins S would have mean-field and Curie–Weiss temperatures (S + 1)/S times as large as these classical ones.", "The model leaves out the spins' dipolar energy, which matters where they order at a few kelvin.", "With a U the couplings and magnons may still be too strong. Classical spins order too low, which can hide that in the temperature.", "The remaining notes are on the crystal's structure and ground state.", "r²SCAN puts Eu's filled 4f levels too high, which narrows the gap of a compound of divalent Eu or closes it, and its volume can be 5% too small. It also binds trivalent Eu too weakly, by about 0.6 eV for each Eu atom beyond its usual error, in our test against measurement.", "Beside the open 4f shell of trivalent Ce, Eu or Yb, the gap in r²SCAN usually opens at the 4f levels, and was 4 to 8 times too narrow in our tests on five oxides.", "r²SCAN can choose the wrong magnetic order, or give one to a crystal that really has none."], "caution": "Some of these results are doubtful; see the notes after them.", "structure": {"cell": {"a": 6.975, "b": 9.017, "c": 4.871, "beta": 101.04}, "sites": [["Eu", "2a", 0, 0, 0], ["In", "2a", 0, 0.6079, 0], ["Ge", "4c", 0.2241, 0.2913, 0.4143], ["O", "2b", 0, 0.2329, 0.5], ["O", "4c", 0.1083, 0.7996, 0.2713], ["O", "4c", 0.2149, 0.4552, 0.2208], ["O", "4c", 0.2385, 0.6375, 0.7894]], "relaxed_in": "r²SCAN", "starting_structure": "a calculated one from the Alexandria database"}, "values": {"curie_temperature_K": null}, "ground_state": {"method": "r²SCAN", "program": "dft", "energy_above_hull_meV_per_atom": 19, "magnetic_order": "ferromagnetic", "kind_of_order_is_decided_in_this_method": false}, "notes_on_the_results": {"notes": ["None of the figures below is given as a value, since its Eu has the moment of the trivalent ion, whose real orbital moment cancels its spin, so that the real crystal may lack the model's spins on Eu.", "In this calculation it is an insulator. Its spins are Eu 6.00 μB, with what they induce around them.", "The chief couplings in meV, each with the first atom's number of such neighbours: Eu–Eu 0.00 (2 at 4.87 Å), −0.01 (4 at 7.05 Å).", "All of one atom's couplings add up to: Eu −0.05 meV. The model fades them out between 7 and 14 Å, and each sum is of the faded ones, though the chief couplings are given whole.", "Cooled in UppASD, the model ends in a spiral with a period of about 10 Å, 0.06 meV per spin below this order. In that state the Eu–Eu pairs at 6.98 Å that are parallel in this order have a mean cosine of −1.00, and the Eu–Eu pairs at 7.05 Å that are parallel in this order have a mean cosine of −1.00.", "In a classical Monte Carlo (UppASD) the cooled state orders at 0.16 K, against 0.25 K in mean field. That state isn't the collinear order that was calculated. Couplings from small turns may not hold so far from the calculated order, so they suggest only that turning some spins would lower it. The Curie–Weiss temperature is −0.20 K for these classical spins.", "In our tests this response put near neighbours' couplings up to about 4 meV too far in favour of the order that it started from. With couplings as weak as these, that can decide whether the order is stable, and raise its temperature and its magnons' energies and speeds.", "The remaining notes are on the crystal's structure and ground state.", "Its Eu has a moment of about 6 μB, which marks it as trivalent, or nearly so. The real trivalent ion has no moment in its ground state, since its orbital moment, which is left out here, cancels its spin. r²SCAN also puts its one empty majority-spin 4f level at or just above the Fermi level, which closes any real gap or makes it far too narrow.", "The magnetic order is undecided, since the lowest states are too close to rank with confidence.", "The gap depends on the order: in r²SCAN and on the same k-points, another state, with opposed spins and no net moment, has a gap that is 0.10 eV wider."]}, "run_times": {"this_property": ["r²SCAN+U single point (11 atoms, 96 k-points, spin-polarised, light settings): 31 s on 4 vCPUs (Intel Xeon).", "r²SCAN+U single point with exchange couplings (11 atoms, 150 k-points, spin-polarised): 5.4 min on 16 vCPUs (Intel Xeon).", "UppASD, classical Heisenberg Monte Carlo temperature scan with the model's ground state (1 spin and 40 couplings per cell, supercells of some thousands of spins): 26 s on 16 vCPUs (AMD EPYC).", "Together these used 95 vCPU-minutes."]}}